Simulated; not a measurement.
{"molecule": "WO2(OH)2", "what": "How dihydroxodioxotungsten ionises, takes up an electron and breaks into ions, in the gas", "formula": "H2O4W", "ligands": {"OH": "hydroxo"}, "about": "Each species is calculated as one molecule in vacuum, in its lowest form found. Molecules are chosen to fill series, and some have never been made.", "series": ["The ions of MO2(OH)2, in the gas", "The ions of WO2X2, in the gas", "The ions of WOₙ(OH)2, in the gas", "The ions of WO2(OH)ₙ, in the gas", "Ions by the loss of O from MO2(OH)2, in the gas", "Ions by the loss of O from WO2X2, in the gas", "Ions by the loss of O from WO2(OH)ₙ, in the gas", "Ions by the loss of OH from MO2(OH)2, in the gas", "Ions by the loss of X from WO2X2, in the gas", "Ions by the loss of OH from WOₙ(OH)2, in the gas"], "method": {"program": "PySCF 2.15.1, with density fitting. Our own code converges most of its orbitals, by direct minimisation, moves the atoms, and does some of its sums in a faster order.", "structures": "Relaxed in ωB97X-D3(BJ) and def2-TZVP (def2-SVP on C and H past 12 atoms), with core potentials beyond Kr, and with diffuse s and p functions for an anion. Differences of its forces gave the harmonic vibrations. Hirshfeld's charges and spins rest on spherical, spin-restricted Hartree–Fock atoms in their ground configurations, with fractional fillings.", "search": "A neutral's shapes, conformers and spins were searched with the learned potential OrbMol-v2, and then with DFT. Each ion was relaxed in its likely spins, first in def2-SVP, from the neutral's structure, from forms that the potential proposed and, with up to 8 atoms, from stretched and bent ones. It's the lowest form that any start reached, even if its bonds changed. Other isomers weren't searched for, and may lie lower.", "energies": "Differences of single points on those structures, with all electrons and scalar relativity (X2C), in x2c-TZVPPall with diffuse s, p and d functions (on H, x2c-TZVPall with a diffuse s). Each electronic state is the lowest found in ωB97X-D3(BJ), and the other methods start from it. Open shells are unrestricted, and so is a singlet where that was found to lower it. The main method is ωB97M-V, whose VV10 term is added after convergence, and B2GP-PLYP is a double hybrid. Each species has the spin that is lowest in ωB97M-V, unless all three other functionals put another lower. PBE0, and r²SCAN more so, tend to spread a hole or an extra electron too widely, which makes such ions too stable. An anion counts only if it holds its electron, in ωB97M-V and at its own structure, since the energy of one that doesn't depends on the basis.", "CCSD(T)": "On BHandHLYP's determinant of the same state, in x2c-QZVPPall with diffuse s to f functions (on H, x2c-TZVPPall with diffuse s and p). The empty orbitals are cut to the natural ones with fillings over about 10⁻⁴, and MP2 adds the rest. The valence is correlated, with the outer core of groups 1 to 12 and the filled d shell of groups 13 and 14. It isn't extrapolated to a complete basis.", "shared_terms": "Every method's value includes the same spin–orbit shift, from two-component X2C with Boettger's screening, in a split-valence basis, with 30% exact and 70% non-collinear Slater exchange, whose spin part is scaled where a transition metal's spin would otherwise change. In tests that scaling itself lowered a state by up to 0.14 eV (2% of an ionisation energy), and which states had it isn't recorded. The shift can also miss much of a degenerate level's lowering, which matters most in small radicals of heavy metals. Adiabatic values and thresholds are for 0 K, with the same unscaled zero-point energies. Vertical ones have none. An affinity is positive where the anion lies below the neutral.", "neutrals_whose_search_was_refined_in_PBE0-D3(BJ)_in_dft": ["WO2(OH)2", "WO2(OH)", "OH"]}, "checks_against_measurements": ["On 24 measured vertical ionisation energies of transition metals' compounds (d⁰ and d¹⁰ halides and oxides, metallocenes and two carbonyls), ωB97M-V is off by a mean of 0.22 eV (2.3%), which passes the limit of 5% that was set beforehand, as do its trends. It had no case like this one, so this counts as unchecked.", "On 23 measured adiabatic ionisation energies of transition metals' compounds (small oxides, carbonyls, Cp compounds and three monofluorides), ωB97M-V is off by a mean of 0.22 eV (2.9%), which passes the limit of 5% that was set beforehand, as do its trends. It had no case like this one, so this counts as unchecked.", "On 36 measured adiabatic electron affinities of transition metals' compounds (mostly oxides and carbonyls, with only two halides), ωB97M-V is off by a mean of 0.20 eV (9.8%), which passes the limit of 12% that was set beforehand, as do its trends. It had no case like this one, so this counts as unchecked.", "On 14 measured vertical detachment energies (two thirds of them of metal halides' closed-shell anions), ωB97M-V is off by a mean of 0.13 eV (2.7%), but that is too few to judge. It gave no value for 1 more. Its mean signed error is -2.0%, and its largest is 0.22 eV. Its differences between related molecules are 17% off, and 5 of the 5 that are clearly not zero have the right sign. The other methods' mean errors are PBE0-D3(BJ) 11.1% on 14, r²SCAN-D4 15.0% on 14, B2GP-PLYP-D3(BJ) 5.4% on 14, CCSD(T) 1.2% on 14.", "On 16 measured thresholds of dissociative ionisation (of halomethanes, three hydrides and three carbonyls), ωB97M-V is off by a mean of 0.25 eV (2.1%), which passes the limit of 3% that was set beforehand, as do its trends. It had no case like this one, so this counts as unchecked.", "Vertical affinities and the other thresholds have no check of their own."], "check_of_the_search": "120 of these molecules, of up to 25 atoms, were drawn at random and calculated again from other starts, with twice the search. Of 63 main-group ones, 59 kept their ionisation energies and adiabatic affinity within 0.05 eV (about 0.5% of an ionisation energy), and in 1 a value changed by over 0.2 eV or only one search found the ion. Of 57 with a transition metal, 54 kept their ionisation energies and adiabatic affinity within 0.05 eV (about 0.5% of an ionisation energy), and in none a value changed by over 0.2 eV or only one search found the ion.", "check_in_a_second_code": "Psi4 1.11 repeated ωB97M-V's single points for 56 small molecules drawn at random, from its own first guess and with no search for the electronic state. Of 99 adiabatic ionisation energies and affinities, 88 agree within 0.02 eV (about 0.2% of an ionisation energy, or 1% of an affinity), and 9 differ by over 0.1 eV. In 8 of those Psi4's total energies are the higher, as they would be if it stopped in a higher state. The median difference is 0.3 meV. ", "doubts": ["Some of these results are doubtful; see the notes after them."], "ionisation": {"vertical_ionisation_energy": {"eV": {"ωB97M-V": 11.27, "PBE0-D3(BJ)": 11.07, "r²SCAN-D4": 10.94, "B2GP-PLYP-D3(BJ)": 11.58, "CCSD(T)": 11.35}, "agreement": "They agree on its sign, and span 0.64 eV (6% of ωB97M-V's).", "of_which_eV": {"spin–orbit": 0.0}}, "adiabatic_ionisation_energy": {"eV": {"ωB97M-V": 10.67, "PBE0-D3(BJ)": 10.55, "r²SCAN-D4": 10.5, "B2GP-PLYP-D3(BJ)": 10.85, "CCSD(T)": 10.83}, "agreement": "They agree on its sign, and span 0.35 eV (3% of ωB97M-V's).", "of_which_eV": {"zero-point": -0.03, "spin–orbit": 0.0}}, "the_ion's_relaxation_from_the_neutral's_structure_in_ωB97M-V_eV": -0.57, "the_orbital_that_is_emptied_in_ωB97M-V": {"percent_on": {"O 2p": 98}, "rms_radius_Å": 1.6, "without_that_electron_it_is_a": "doublet"}}, "attachment": {"adiabatic_electron_affinity": {"eV": {"ωB97M-V": 1.12, "PBE0-D3(BJ)": 0.99, "r²SCAN-D4": 0.91, "B2GP-PLYP-D3(BJ)": 0.88, "CCSD(T)": 1.06}, "agreement": "They agree on its sign, and span 0.24 eV (21% of ωB97M-V's).", "of_which_eV": {"zero-point": 0.01, "spin–orbit": -0.03}}, "anion's_vertical_detachment_energy": {"eV": {"ωB97M-V": 2.55, "PBE0-D3(BJ)": 2.44, "r²SCAN-D4": 2.29, "B2GP-PLYP-D3(BJ)": 2.2, "CCSD(T)": 2.34}, "agreement": "They agree on its sign, and span 0.35 eV (14% of ωB97M-V's).", "of_which_eV": {"spin–orbit": 0.01}}, "the_extra_electron's_orbital_in_the_relaxed_anion_in_ωB97M-V": {"percent_on": {"W 5d": 63, "O 2p": 16, "W 6s": 13}, "rms_radius_Å": 1.5, "without_that_electron_it_is_a": "singlet"}, "notes": ["At the neutral's structure, WO2(OH)2⁻ isn't bound in these calculations, so no vertical affinity is given.", "With its dipole of 3.0 D in ωB97M-V, the neutral may hold an electron very weakly at its own structure, farther out than these bases reach."]}, "breaking": {"a_threshold_is": "The least energy that an electron has to bring, for two parts at rest in their lowest forms. An ion can appear later than that, since no barrier or rate of breaking is calculated, and attachment happens only at the molecule's resonances, which aren't calculated either. A negative threshold means that the step gives out energy. To break a bond into neutrals or an ion pair, an electron usually has to excite the molecule first, which can take several eV more than the energy given. Only the breaks that are listed were calculated, and another, such as one within a ligand or the loss of H2 or HX, may need less.", "breaks": [{"parts": [{"species": "WO(OH)2", "name": "dihydroxooxotungsten", "spins": {"WO(OH)2": "singlet", "WO(OH)2⁺": "doublet", "WO(OH)2⁻": "doublet"}, "in_ωB97M-V_eV": {"adiabatic ionisation energy": 7.95, "adiabatic electron affinity": 0.84}}, {"species": "O", "name": "oxygen atom", "spins": {"O": "triplet", "O⁺": "quartet", "O⁻": "doublet"}, "in_ωB97M-V_eV": {"adiabatic ionisation energy": 13.79, "adiabatic electron affinity": 1.47}}], "thresholds": [{"bond dissociation energy at 0 K": "WO2(OH)2 → WO(OH)2 + O", "eV": {"ωB97M-V": 6.83, "PBE0-D3(BJ)": 7.01, "r²SCAN-D4": 7.38, "B2GP-PLYP-D3(BJ)": 7.16, "CCSD(T)": 6.98}, "agreement": "They agree on its sign, and span 0.55 eV (8% of ωB97M-V's).", "of_which_eV": {"zero-point": -0.11, "spin–orbit": -0.01}}, {"dissociative ionisation": "e⁻ + WO2(OH)2 → WO(OH)2⁺ + O + 2 e⁻", "eV": {"ωB97M-V": 14.77, "PBE0-D3(BJ)": 14.76, "r²SCAN-D4": 15.03, "B2GP-PLYP-D3(BJ)": 14.97, "CCSD(T)": 14.9}, "agreement": "They agree on its sign, and span 0.27 eV (2% of ωB97M-V's).", "of_which_eV": {"zero-point": -0.1, "spin–orbit": 0.03}, "dissociation_energy_of_WO2(OH)2⁺_into_these_in_ωB97M-V_eV": 4.1}, {"dissociative ionisation": "e⁻ + WO2(OH)2 → WO(OH)2 + O⁺ + 2 e⁻", "eV": {"ωB97M-V": 20.61, "PBE0-D3(BJ)": 20.84, "r²SCAN-D4": 21.07, "B2GP-PLYP-D3(BJ)": 20.81, "CCSD(T)": 20.48}, "agreement": "They agree on its sign, and span 0.59 eV (3% of ωB97M-V's).", "of_which_eV": {"zero-point": -0.11, "spin–orbit": -0.01}, "dissociation_energy_of_WO2(OH)2⁺_into_these_in_ωB97M-V_eV": 9.94}, {"dissociative attachment": "e⁻ + WO2(OH)2 → WO(OH)2⁻ + O", "eV": {"ωB97M-V": 5.99, "PBE0-D3(BJ)": 6.12, "r²SCAN-D4": 6.52, "B2GP-PLYP-D3(BJ)": 6.33, "CCSD(T)": 6.07}, "agreement": "They agree on its sign, and span 0.53 eV (9% of ωB97M-V's).", "of_which_eV": {"zero-point": -0.14, "spin–orbit": 0.06}, "dissociation_energy_of_WO2(OH)2⁻_into_these_in_ωB97M-V_eV": 7.11}, {"dissociative attachment": "e⁻ + WO2(OH)2 → WO(OH)2 + O⁻", "eV": {"ωB97M-V": 5.36, "PBE0-D3(BJ)": 5.64, "r²SCAN-D4": 5.89, "B2GP-PLYP-D3(BJ)": 5.79, "CCSD(T)": 5.59}, "agreement": "They agree on its sign, and span 0.53 eV (10% of ωB97M-V's).", "of_which_eV": {"zero-point": -0.11, "spin–orbit": -0.01}, "dissociation_energy_of_WO2(OH)2⁻_into_these_in_ωB97M-V_eV": 6.48}, {"ion pair": "e⁻ + WO2(OH)2 → WO(OH)2⁺ + O⁻ + e⁻", "eV": {"ωB97M-V": 13.3, "PBE0-D3(BJ)": 13.4, "r²SCAN-D4": 13.54, "B2GP-PLYP-D3(BJ)": 13.59, "CCSD(T)": 13.51}, "agreement": "They agree on its sign, and span 0.29 eV (2% of ωB97M-V's).", "of_which_eV": {"zero-point": -0.1, "spin–orbit": 0.03}}]}, {"parts": [{"species": "WO2(OH)", "name": "hydroxodioxotungsten", "spins": {"WO2(OH)": "doublet", "WO2(OH)⁺": "singlet", "WO2(OH)⁻": "singlet"}, "in_ωB97M-V_eV": {"adiabatic ionisation energy": 9.21, "adiabatic electron affinity": 2.21}}, {"species": "OH", "name": "hydroxyl radical", "spins": {"OH": "doublet", "OH⁺": "triplet", "OH⁻": "singlet"}, "in_ωB97M-V_eV": {"adiabatic ionisation energy": 12.98, "adiabatic electron affinity": 1.7}}], "thresholds": [{"bond dissociation energy at 0 K": "WO2(OH)2 → WO2(OH) + OH", "eV": {"ωB97M-V": 5.08, "PBE0-D3(BJ)": 5.05, "r²SCAN-D4": 5.14, "B2GP-PLYP-D3(BJ)": 5.18, "CCSD(T)": 5.09}, "agreement": "They agree on its sign, and span 0.13 eV (3% of ωB97M-V's).", "of_which_eV": {"zero-point": -0.15, "spin–orbit": 0.04}}, {"dissociative ionisation": "e⁻ + WO2(OH)2 → WO2(OH)⁺ + OH + 2 e⁻", "eV": {"ωB97M-V": 14.29, "PBE0-D3(BJ)": 14.16, "r²SCAN-D4": 14.19, "B2GP-PLYP-D3(BJ)": 14.09, "CCSD(T)": 14.15}, "agreement": "They agree on its sign, and span 0.20 eV (1% of ωB97M-V's).", "of_which_eV": {"zero-point": -0.14, "spin–orbit": 0.0}, "dissociation_energy_of_WO2(OH)2⁺_into_these_in_ωB97M-V_eV": 3.62}, {"dissociative ionisation": "e⁻ + WO2(OH)2 → WO2(OH) + OH⁺ + 2 e⁻", "eV": {"ωB97M-V": 18.05, "PBE0-D3(BJ)": 18.01, "r²SCAN-D4": 18.14, "B2GP-PLYP-D3(BJ)": 18.11, "CCSD(T)": 18.01}, "agreement": "They agree on its sign, and span 0.13 eV (1% of ωB97M-V's).", "of_which_eV": {"zero-point": -0.19, "spin–orbit": 0.04}, "dissociation_energy_of_WO2(OH)2⁺_into_these_in_ωB97M-V_eV": 7.39}, {"dissociative attachment": "e⁻ + WO2(OH)2 → WO2(OH)⁻ + OH", "eV": {"ωB97M-V": 2.87, "PBE0-D3(BJ)": 3.01, "r²SCAN-D4": 3.2, "B2GP-PLYP-D3(BJ)": 3.07, "CCSD(T)": 2.87}, "agreement": "They agree on its sign, and span 0.33 eV (11% of ωB97M-V's).", "of_which_eV": {"zero-point": -0.17, "spin–orbit": 0.04}, "dissociation_energy_of_WO2(OH)2⁻_into_these_in_ωB97M-V_eV": 3.99}, {"dissociative attachment": "e⁻ + WO2(OH)2 → WO2(OH) + OH⁻", "eV": {"ωB97M-V": 3.37, "PBE0-D3(BJ)": 3.47, "r²SCAN-D4": 3.53, "B2GP-PLYP-D3(BJ)": 3.44, "CCSD(T)": 3.31}, "agreement": "They agree on its sign, and span 0.22 eV (7% of ωB97M-V's).", "of_which_eV": {"zero-point": -0.15, "spin–orbit": 0.04}, "dissociation_energy_of_WO2(OH)2⁻_into_these_in_ωB97M-V_eV": 4.5}, {"ion pair": "e⁻ + WO2(OH)2 → WO2(OH)⁺ + OH⁻ + e⁻", "eV": {"ωB97M-V": 12.59, "PBE0-D3(BJ)": 12.58, "r²SCAN-D4": 12.58, "B2GP-PLYP-D3(BJ)": 12.35, "CCSD(T)": 12.37}, "agreement": "They agree on its sign, and span 0.24 eV (2% of ωB97M-V's).", "of_which_eV": {"zero-point": -0.14, "spin–orbit": 0.0}}]}], "notes": ["In ωB97M-V the lowest dissociative ionisation here is e⁻ + WO2(OH)2 → WO2(OH)⁺ + OH + 2 e⁻, at 14.29 eV. It's the lowest in the other methods too.", "In ωB97M-V the lowest dissociative attachment here is e⁻ + WO2(OH)2 → WO2(OH)⁻ + OH, at 2.87 eV. It's the lowest in the other methods too."]}, "structures": [{"species": "WO2(OH)2", "spin": "singlet", "in_ωB97X-D3(BJ)": {"parts": [{"part": "W", "count": 1, "Hirshfeld_charge_e": 0.91}, {"part": "O", "count": 2, "distances_Å": {"W–O": 1.701}, "Hirshfeld_charge_e": -0.35}, {"part": "OH", "count": 2, "distances_Å": {"W–O": 1.884}, "Hirshfeld_charge_e": -0.1}], "angles_degrees": {"O–W–O": [109, 110]}, "zero_point_energy_eV": 0.902, "harmonic_wavenumbers_cm⁻¹": "210 230 231 264 276 303 368 610 630 745 746 1026 1076 3913 3917", "atoms_Å": "W 0.000 0.000 0.000; O 1.700 -0.035 0.031; O -0.526 1.609 0.160; O -0.689 -1.008 1.435; H -0.174 -1.582 2.007; O -0.593 -0.707 -1.643; H -1.222 -0.285 -2.232"}}, {"species": "WO2(OH)2⁺", "spin": "doublet", "⟨S²⟩_in_ωB97M-V": 0.77, "starts_relaxed": {"by the learned potential": 28, "by DFT": 8}, "in_ωB97X-D3(BJ)": {"parts": [{"part": "W", "count": 1, "Hirshfeld_charge_e": 1.13, "Hirshfeld_spin": -0.06}, {"part": "O", "count": 1, "distances_Å": {"W–O": 1.848}, "Hirshfeld_charge_e": -0.05, "Hirshfeld_spin": 0.87}, {"part": "O", "count": 1, "distances_Å": {"W–O": 1.67}, "Hirshfeld_charge_e": -0.17, "Hirshfeld_spin": 0.19}, {"part": "OH", "count": 2, "distances_Å": {"W–O": 1.814}, "Hirshfeld_charge_e": 0.04, "Hirshfeld_spin": 0.0}], "angles_degrees": {"O–W–O": [100, 111, 112]}, "zero_point_energy_eV": 0.867, "harmonic_wavenumbers_cm⁻¹": "211 213 224 234 257 382 384 473 474 686 857 859 1082 3818 3830", "atoms_Å": "W 0.000 0.000 0.000; O 1.823 -0.014 -0.303; O -0.241 1.624 0.303; O -0.430 -1.023 1.434; H -0.679 -0.998 2.368; O -0.908 -0.551 -1.470; H -1.432 -0.249 -2.225"}}, {"species": "WO2(OH)2⁻", "spin": "doublet", "⟨S²⟩_in_ωB97M-V": 0.75, "starts_relaxed": {"by the learned potential": 28, "by DFT": 8}, "in_ωB97X-D3(BJ)": {"parts": [{"part": "W", "count": 1, "Hirshfeld_charge_e": 0.56, "Hirshfeld_spin": 0.84}, {"part": "O", "count": 2, "distances_Å": {"W–O": 1.741}, "Hirshfeld_charge_e": -0.49, "Hirshfeld_spin": 0.01}, {"part": "OH", "count": 1, "distances_Å": {"W–O": 1.977}, "Hirshfeld_charge_e": -0.29, "Hirshfeld_spin": 0.06}, {"part": "OH", "count": 1, "distances_Å": {"W–O": 2.004}, "Hirshfeld_charge_e": -0.28, "Hirshfeld_spin": 0.07}], "angles_degrees": {"O–W–O": [80, 114, 115]}, "zero_point_energy_eV": 0.895, "harmonic_wavenumbers_cm⁻¹": "159 186 225 271 316 342 474 561 612 788 870 925 984 3802 3916", "atoms_Å": "W 0.000 0.000 0.000; O 1.732 0.118 -0.133; O -0.810 1.537 0.123; O -0.625 -1.359 1.292; H -1.070 -2.072 0.817; O -0.853 -1.296 -1.268; H -0.799 -1.026 -2.186"}}], "notes_on_the_results": {"doubts": ["In the reference determinant of B2GP-PLYP-D3(BJ), WO2(OH)2⁺ at the neutral's structure is a mixture of spins (⟨S²⟩ is 0.91, against 0.75 for a pure doublet), which makes B2GP-PLYP-D3(BJ) less sure."]}, "run_times": ["ωB97X-D3(BJ) relaxations of a neutral species, with its vibrations, and its single points in four functionals and with spin–orbit coupling, and its ions at that structure, its Hartree–Fock orbitals and its dipole in small fields, in PySCF (7 atoms): 394 s on 8 vCPUs (AMD EPYC).", "CCSD(T) in a quadruple-zeta basis, in PySCF, 17 runs (5 to 7 atoms): 77 to 1,183 s each on 16 vCPUs (AMD EPYC, Intel Xeon).", "search over the ions' shapes, conformers and spins, with the learned potential OrbMol-v2, 3 runs (5 to 7 atoms): 22 to 34 s each on 4 vCPUs (AMD EPYC).", "ωB97X-D3(BJ) relaxations of a cation, with its vibrations, and its single points in four functionals and with spin–orbit coupling, in PySCF (7 atoms): 719 s on 8 vCPUs (AMD EPYC).", "ωB97X-D3(BJ) relaxations of an anion, with its vibrations, and its single points in four functionals and with spin–orbit coupling, in PySCF (7 atoms): 874 s on 8 vCPUs (AMD EPYC).", "search over shapes, conformers and spins, with the learned potential OrbMol-v2 (6 atoms): 34 s on 4 vCPUs (Intel Xeon).", "ωB97X-D3(BJ) relaxations of a neutral species, with its vibrations, and its single points in four functionals and with spin–orbit coupling, and its ions at that structure, its Hartree–Fock orbitals and its dipole in small fields, in PySCF, 4 runs (1 to 6 atoms): 21 to 1,226 s each on 4 vCPUs (AMD EPYC).", "ωB97X-D3(BJ) relaxations of a cation, with its vibrations, and its single points in four functionals and with spin–orbit coupling, in PySCF, 4 runs (1 to 6 atoms): 7 to 553 s each on 4 vCPUs (AMD EPYC).", "ωB97X-D3(BJ) relaxations of an anion, with its vibrations, and its single points in four functionals and with spin–orbit coupling, in PySCF, 4 runs (1 to 6 atoms): 10 to 907 s each on 4 vCPUs (AMD EPYC).", "CCSD(T) in a quadruple-zeta basis, in PySCF, 6 runs (1 to 2 atoms): 5 to 10 s each on 4 vCPUs (AMD EPYC)."]}